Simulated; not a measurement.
{"material": "amorphous SiO₂/largely crystalline HfO₂ with an oxide layer of 75% Na and 25% Ta", "family": "dipole layers between amorphous silica and largely crystalline hafnia", "design": {"dopant": "Na", "codopant": "Ta", "share": 25}, "added_cations_1e14_per_cm2": {"Na": 5.44, "Ta": 1.81}, "method": "Learned potentials made this structure. NEP89 quenched the two films, and PET-MAD relaxed them, and then, with every mass set to 25 u, melted the middle of the stack at 5000 K, held it at 3200 K for 4.5 ps, cooled it to 1400 K in 9 ps and then to 100 K, and relaxed it. r²SCAN at 500 eV (PAW, Γ point, dipole correction) then relaxed it for up to 12 steps, towards 0.12 eV/Å. Atoms tagged 0 stayed where the potentials put them, and those tagged 2 moved as one body. The undoped stacks' and crystalline oxides' values were calculated beforehand in the DFT code, with the same PAW files. A threshold shift is the vacuum step of a blank, which is the same stack with a layer of HfO₂, less this stack's.", "check_against_measurements": "This method missed its check: for six elements, differences between mean shifts were 0.32 V off, where 0.25 was allowed and predicting no change gives 0.44. That supports a large change's direction, and not its size. The other quantities are unchecked. No measured shift was compared for Na.", "limits": "There is no silicon channel, gate metal or fixed charge, and the layer was put at the interface by hand. The potentials have no explicit long-range electrostatics. PET-MAD's energies favour large dipoles more than r²SCAN's do, so it probably exaggerates differences between layers. The slab's free faces can set its gap. The melt's height is fixed by an assumed volume for each oxide, which the added thickness mostly repeats.", "note": "This is one small glass. Its step scatters from glass to glass by 0.6 to 1.2 V, depending on the layer, so only the mean of many is a prediction. A state's shares are as the DFT code divides it among the atoms, and another division would give other shares.", "zero_of_the_shifts": "The blank only adds HfO₂ to HfO₂, which should shift nothing, yet its vacuum step lies 0.26 ± 0.05 V from that of the stack with no layer, for an unknown cause. So the zero of these shifts is unsure by about that much, and those from the blank were mostly more negative than the measured ones.", "threshold_shift_of_all_cells_V": {"mean": -1.334, "standard_error": 0.088, "cells": 127, "mean_from_the_stack_with_no_layer": -1.066}, "r2SCAN": {"vacuum_step_hafnia_less_silica_eV": -0.782, "slab_gap_eV": 3.555, "highest_filled_state_shares": {"O": 0.94, "Si": 0.04, "Hf": 0.0, "Na": 0.01, "Ta": 0.0}, "lowest_empty_state_shares": {"O": 0.35, "Si": 0.01, "Hf": 0.09, "Na": 0.01, "Ta": 0.55}, "threshold_shift_V": -0.837, "largest_force_left_eV_per_angstrom": 0.096, "dopants": {"Na": {"effective_coordination_number": 4.08, "oxygen_bond_angstrom": 2.367, "share_of_its_oxygens_on_Si": 0.5, "share_of_its_oxygens_on_Hf": 0.6}, "Ta": {"effective_coordination_number": 4.64, "oxygen_bond_angstrom": 1.914, "share_of_its_oxygens_on_Si": 0.44, "share_of_its_oxygens_on_Hf": 0.44}}, "Si_O_Si_bridges": 43, "oxygens_on_one_Si": 10, "O_O_bonds": 0}, "structure_from_the_learned_potentials": {"cell_angstrom": [10.5, 10.5, 29.0], "elements": "O O O O O O Si Si O Si Si O Si Si O O O Si O O O O O Si O Si O O O O O O Si O O Si Si Si O Si O O O O Si O O O Si O O Si Si Si O Si O O O Si O Si O O O Si O O O Si O O O Hf O Hf O O Hf O O O O O Hf Hf O O O O O O Hf O Hf O O O O Hf O O O O O O Hf Hf Hf Hf O O Hf O O O Hf Hf O O O Hf O O O Hf Hf Hf O Hf O O O Hf Hf O O Hf O O O O O Hf Na Na O Na O Na O O Na Ta Ta O O O O Na", "tags": "0100101101011100000011111000011001011101100101010000111000100011111111112112211222121222121121121111222111121211222221222121222221211211121121111111111111111111", "positions_angstrom": [[6.141, 8.973, 7.684], [0.06, 3.937, 13.001], [9.391, 1.949, 9.443], [10.166, 5.298, 6.637], [1.1, 7.647, 10.106], [6.963, 2.756, 8.796], [8.291, 3.205, 9.644], [1.032, 9.977, 13.185], [1.742, 6.793, 5.865], [4.741, 8.926, 10.866], [8.683, 5.002, 7.244], [8.617, 0.31, 11.464], [9.854, 3.532, 14.41], [3.769, 9.93, 13.614], [5.403, 3.307, 6.838], [3.148, 7.397, 8.042], [1.824, 9.548, 8.367], [3.17, 6.574, 6.638], [3.683, 3.306, 8.816], [4.172, 9.455, 9.433], [6.154, 9.653, 11.346], [10.01, 4.732, 15.532], [9.598, 6.82, 11.576], [3.315, 3.546, 10.372], [4.765, 7.329, 10.666], [0.199, 6.823, 6.388], [8.494, 9.266, 6.96], [4.538, 7.1, 5.909], [6.724, 8.22, 5.388], [3.545, 2.116, 11.13], [2.487, 3.376, 13.128], [7.877, 6.436, 7.022], [0.592, 8.653, 8.954], [1.753, 3.957, 10.736], [10.077, 9.801, 9.437], [9.025, 0.418, 9.907], [0.602, 7.221, 11.618], [7.176, 0.098, 12.215], [7.638, 0.006, 9.198], [5.589, 4.562, 14.986], [4.925, 9.246, 14.489], [3.407, 5.007, 6.889], [8.854, 4.558, 8.817], [1.545, 6.019, 12.349], [5.357, 8.448, 6.327], [6.066, 4.052, 13.446], [4.016, 9.436, 6.669], [3.89, 1.069, 13.555], [8.147, 7.855, 6.178], [7.968, 3.675, 6.558], [6.979, 1.038, 6.85], [7.304, 10.127, 7.671], [2.851, 1.872, 12.576], [5.338, 5.812, 10.334], [6.589, 1.596, 12.55], [4.506, 4.257, 7.805], [0.11, 7.644, 7.79], [5.345, 5.358, 8.718], [5.582, 6.275, 14.932], [3.329, 9.028, 8.117], [9.567, 7.525, 5.41], [6.842, 2.643, 7.186], [7.913, 3.384, 11.228], [10.134, 10.218, 13.916], [3.754, 9.319, 12.11], [7.213, 3.095, 12.7], [4.252, 4.736, 10.956], [2.275, 9.714, 14.276], [6.792, 5.783, 10.887], [1.451, 4.39, 12.296], [0.952, 8.61, 12.392], [1.531, 0.878, 12.461], [10.431, 3.541, 23.61], [3.22, 9.14, 18.298], [8.935, 7.819, 18.333], [10.429, 10.231, 22.084], [5.18, 9.113, 21.797], [6.928, 5.067, 19.884], [5.223, 6.36, 19.476], [5.179, 6.391, 21.598], [5.18, 3.862, 21.788], [6.928, 3.542, 23.607], [3.432, 2.457, 19.3], [8.679, 9.116, 21.792], [5.151, 1.21, 19.358], [6.929, 4.98, 22.078], [10.432, 6.347, 23.55], [10.427, 1.098, 23.561], [8.436, 2.413, 17.545], [1.678, 9.112, 21.793], [10.495, 5.548, 19.928], [1.648, 2.605, 17.45], [1.679, 7.639, 23.182], [5.139, 9.988, 18.064], [3.505, 3.688, 17.524], [8.68, 3.866, 21.796], [8.866, 7.442, 14.413], [2.083, 5.192, 17.702], [8.702, 4.902, 17.988], [7.029, 9.007, 18.419], [5.187, 1.14, 21.6], [8.679, 6.394, 21.595], [3.426, 8.787, 23.612], [6.886, 10.416, 19.948], [3.363, 10.479, 19.909], [1.662, 10.466, 17.905], [6.851, 3.768, 18.088], [1.679, 2.392, 23.186], [8.611, 6.249, 19.509], [5.179, 7.64, 23.184], [4.166, 4.05, 15.579], [8.562, 10.368, 18.067], [10.432, 4.978, 22.078], [3.43, 6.345, 23.554], [1.684, 6.389, 21.596], [10.428, 8.789, 23.609], [3.429, 10.226, 22.084], [10.361, 9.285, 18.192], [6.929, 6.348, 23.553], [6.93, 8.79, 23.61], [8.68, 1.146, 21.601], [1.656, 1.459, 19.342], [1.681, 3.859, 21.792], [6.902, 7.61, 19.854], [3.431, 3.539, 23.609], [3.43, 4.977, 22.079], [8.679, 7.644, 23.18], [5.181, 2.394, 23.183], [3.432, 1.097, 23.553], [8.628, 1.345, 19.435], [1.676, 1.139, 21.603], [3.618, 7.617, 19.473], [1.344, 7.933, 18.441], [6.93, 10.232, 22.085], [10.186, 3.406, 17.253], [10.423, 10.472, 19.914], [3.487, 5.172, 20.033], [8.68, 2.393, 23.187], [5.092, 4.888, 18.075], [10.36, 2.501, 19.261], [6.934, 1.099, 23.561], [10.146, 9.222, 16.235], [6.884, 2.411, 19.642], [1.876, 6.222, 19.418], [8.423, 6.684, 9.77], [1.354, 6.439, 15.82], [7.497, 9.94, 13.648], [8.257, 6.022, 16.053], [3.617, 8.125, 16.51], [1.23, 0.736, 15.799], [6.789, 4.168, 15.998], [5.874, 7.354, 17.623], [6.884, 1.688, 15.709], [8.782, 9.14, 14.884], [5.352, 7.922, 15.851], [7.134, 8.912, 16.125], [8.363, 3.112, 13.855], [10.293, 2.346, 15.432], [5.328, 2.319, 17.607], [7.805, 6.412, 12.684]]}, "structure_after_r2SCAN": {"cell_angstrom": [10.5, 10.5, 29.0], "elements": "O O O O O O Si Si O Si Si O Si Si O O O Si O O O O O Si O Si O O O O O O Si O O Si Si Si O Si O O O O Si O O O Si O O Si Si Si O Si O O O Si O Si O O O Si O O O Si O O O Hf O Hf O O Hf O O O O O Hf Hf O O O O O O Hf O Hf O O O O Hf O O O O O O Hf Hf Hf Hf O O Hf O O O Hf Hf O O O Hf O O O Hf Hf Hf O Hf O O O Hf Hf O O Hf O O O O O Hf Na Na O Na O Na O O Na Ta Ta O O O O Na", "tags": "0100101101011100000011111000011001011101100101010000111000100011111111112112211222121222121121121111222111121211222221222121222221211211121121111111111111111111", "positions_angstrom": [[6.141, 8.973, 7.684], [-0.121, 3.853, 12.741], [9.391, 1.949, 9.443], [10.166, 5.298, 6.637], [1.274, 7.729, 10.089], [6.963, 2.756, 8.796], [8.299, 3.207, 9.618], [0.952, 9.847, 13.152], [1.742, 6.793, 5.865], [4.73, 8.85, 10.833], [8.683, 5.002, 7.244], [8.627, 0.221, 11.454], [9.802, 3.329, 14.188], [3.72, 9.851, 13.554], [5.403, 3.307, 6.838], [3.148, 7.397, 8.042], [1.824, 9.548, 8.367], [3.17, 6.574, 6.638], [3.683, 3.306, 8.816], [4.172, 9.455, 9.433], [6.192, 9.463, 11.308], [9.899, 4.544, 15.272], [9.665, 6.677, 11.116], [3.287, 3.498, 10.358], [4.68, 7.261, 10.626], [0.199, 6.823, 6.388], [8.494, 9.266, 6.96], [4.538, 7.1, 5.909], [6.724, 8.22, 5.388], [3.473, 2.054, 11.104], [2.299, 3.267, 13.052], [7.877, 6.436, 7.022], [0.592, 8.653, 8.954], [1.714, 3.907, 10.63], [10.077, 9.801, 9.437], [9.028, 0.414, 9.906], [0.608, 7.138, 11.466], [7.16, -0.023, 12.154], [7.638, 0.006, 9.198], [5.545, 4.348, 14.797], [4.901, 9.195, 14.413], [3.407, 5.007, 6.889], [8.854, 4.558, 8.817], [1.468, 5.929, 12.273], [5.357, 8.448, 6.327], [6.012, 3.85, 13.271], [4.016, 9.436, 6.669], [3.752, 1.003, 13.551], [8.147, 7.855, 6.178], [7.968, 3.675, 6.558], [6.979, 1.038, 6.85], [7.304, 10.127, 7.671], [2.735, 1.774, 12.517], [5.296, 5.762, 10.348], [6.472, 1.456, 12.287], [4.506, 4.257, 7.805], [0.11, 7.644, 7.79], [5.345, 5.358, 8.718], [5.472, 6.048, 14.69], [3.329, 9.028, 8.117], [9.567, 7.525, 5.41], [6.842, 2.643, 7.186], [7.903, 3.369, 11.189], [10.098, 10.145, 13.937], [3.729, 9.289, 12.042], [7.148, 2.9, 12.574], [4.218, 4.675, 10.965], [2.232, 9.558, 14.187], [6.75, 5.752, 10.887], [1.334, 4.306, 12.172], [0.763, 8.462, 12.404], [1.454, 0.732, 12.383], [10.49, 3.211, 23.266], [3.245, 8.843, 18.014], [9.0, 7.605, 18.154], [10.488, 9.901, 21.741], [5.238, 8.783, 21.454], [6.986, 4.766, 19.567], [5.271, 6.082, 19.159], [5.238, 6.061, 21.255], [5.239, 3.531, 21.445], [6.986, 3.212, 23.264], [3.51, 2.127, 19.024], [8.738, 8.786, 21.448], [5.226, 0.911, 19.006], [6.988, 4.65, 21.735], [10.491, 6.017, 23.206], [10.486, 0.768, 23.218], [8.536, 2.184, 17.229], [1.737, 8.781, 21.449], [10.541, 5.223, 19.599], [1.721, 2.368, 17.234], [1.737, 7.309, 22.838], [5.177, 9.69, 17.731], [3.532, 3.489, 17.366], [8.739, 3.536, 21.452], [8.657, 7.295, 13.844], [2.02, 4.942, 17.372], [8.748, 4.676, 17.668], [7.109, 8.699, 18.103], [5.246, 0.81, 21.257], [8.738, 6.064, 21.252], [3.485, 8.457, 23.268], [6.994, 10.103, 19.587], [3.395, 10.164, 19.582], [1.71, 10.194, 17.519], [6.924, 3.492, 17.779], [1.738, 2.062, 22.843], [8.662, 5.964, 19.201], [5.238, 7.31, 22.841], [4.152, 3.792, 15.397], [8.642, 10.106, 17.593], [10.49, 4.648, 21.735], [3.489, 6.015, 23.21], [1.743, 6.058, 21.252], [10.486, 8.459, 23.265], [3.488, 9.896, 21.74], [10.425, 9.011, 17.768], [6.988, 6.018, 23.209], [6.989, 8.46, 23.267], [8.739, 0.816, 21.257], [1.702, 1.152, 19.028], [1.74, 3.529, 21.448], [6.935, 7.302, 19.536], [3.49, 3.209, 23.265], [3.489, 4.647, 21.735], [8.737, 7.314, 22.837], [5.24, 2.064, 22.839], [3.491, 0.767, 23.21], [8.706, 1.04, 19.067], [1.734, 0.809, 21.26], [3.645, 7.306, 19.176], [1.382, 7.676, 18.169], [6.988, 9.902, 21.742], [10.266, 3.232, 16.989], [10.469, 10.164, 19.55], [3.501, 4.817, 19.638], [8.739, 2.063, 22.844], [5.18, 4.629, 17.779], [10.414, 2.213, 18.974], [6.993, 0.769, 23.217], [10.188, 8.419, 15.873], [6.963, 2.094, 19.315], [1.898, 5.946, 19.099], [8.13, 6.863, 9.635], [1.424, 6.596, 15.653], [7.462, 9.999, 13.657], [8.254, 5.902, 15.753], [3.558, 7.796, 16.228], [1.679, 0.883, 15.534], [6.802, 4.002, 15.745], [5.841, 7.111, 17.345], [6.969, 1.327, 15.415], [8.758, 8.852, 14.647], [5.305, 7.683, 15.595], [7.182, 8.53, 15.876], [8.318, 2.785, 13.71], [10.462, 2.212, 15.161], [5.398, 2.046, 17.306], [8.276, 5.688, 12.37]]}, "run_times": ["melt and quench of 2 cells with the learned potential PET-MAD, 64 runs (160 atoms): 1,994 to 6,026 s each on 4 vCPUs (AMD EPYC, Intel Xeon).", "r²SCAN relaxation, 127 runs (160 atoms): 106 to 1,113 s each on 16 vCPUs (AMD EPYC, Intel Xeon).", "HSE06 single point, 4 runs (160 atoms): 590 to 739 s each on 16 vCPUs (AMD EPYC, Intel Xeon)."]}